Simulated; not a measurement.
{"formula": "Sr4AsP2", "space_group": "I-42d", "property": "Bader charges", "method": {"name": "r²SCAN+rVV10, with Bader's analysis of the density", "program": "our DFT code", "known_error": "In our tests on over 100 crystals, our DFT code's and VASP's mean charges of an element differed by 0.01 e in the median, and by about 0.3 e at most, in perchlorates, where our DFT code's match a calculation with all the electrons."}, "notes": ["A Bader charge is not an oxidation state: in a salt it's usually smaller, and in an alloy it also counts how the atoms share the space.", "Our own script averages the atoms' charges, and gives any maximum of the density on a bond between two like atoms of a non-metal or metalloid to those atoms.", "Electrons between the atoms, as in an electride, count as an atom's unless the density has a maximum there."], "structure": {"cell": {"a": 9.293, "c": 9.258}, "sites": [["Sr", "16e", 0.0706, 0.1783, 0.3078], ["As", "4a", 0, 0, 0], ["P", "8d", 0.3743, 0.25, 0.125]], "relaxed_in": "r²SCAN+rVV10", "starting_structure": "a calculated one from the Alexandria database"}, "values": {"mean_charges_e": {"Sr": 1.39, "As": -1.8, "P": -1.87}, "mean_basin_volumes_Å3": {"Sr": 20.0, "As": 41.2, "P": 39.4}}, "ground_state": {"method": "r²SCAN+rVV10", "program": "our DFT code", "energy_above_hull_meV_per_atom": 59, "magnetic_order": "none"}, "run_times": {"this_property": ["Our DFT code, r²SCAN+rVV10 single point with Bader charges (14 atoms, 6×6×6 k-mesh): 21 s on 16 vCPUs (AMD EPYC)."]}}